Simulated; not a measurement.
{"formula": "Zr2TiNi3PdAs4", "space_group": "Pm", "property": "band gap", "method": {"name": "HSE06, without phonons or spin–orbit coupling", "program": "dft", "known_error": "In our tests HSE06 closed several narrow gaps, of up to 0.3 eV, and an optical one of 0.75 eV. A zero can also be false where the real crystal has a lower symmetry."}, "values": {"band_gap_eV": 0.0}, "structure": {"cell": {"a": 6.494, "b": 3.799, "c": 7.264, "beta": 90.18}, "sites": [["Zr", "1a", 0, 0, 0], ["Zr", "1b", 0.4565, 0.5, 0.5061], ["Ti", "1a", 0.5155, 0, 0.1244], ["Ni", "1a", 0.604, 0, 0.7612], ["Ni", "1b", 0.3575, 0.5, 0.8763], ["Ni", "1b", 0.819, 0.5, 0.2537], ["Pd", "1a", 0.1219, 0, 0.3826], ["As", "1a", 0.2315, 0, 0.7088], ["As", "1a", 0.7389, 0, 0.4367], ["As", "1b", 0.2361, 0.5, 0.1791], ["As", "1b", 0.7193, 0.5, 0.9257]], "relaxed_in": "r²SCAN", "starting_structure": "a calculated one from the Open Quantum Materials Database"}, "ground_state": {"method": "r²SCAN", "program": "dft", "energy_above_hull_meV_per_atom": 39, "band_gap_eV": 0.0, "magnetic_order": "none"}, "notes_on_the_results": {"notes": ["The valence and conduction bands overlap, by at least 0.48 eV."]}, "run_times": {"this_property": ["HSE06 single point with band energies (11 atoms, 105 k-points, bands at 13 k-points): 1.8 min on 16 vCPUs (Intel Xeon)."]}}